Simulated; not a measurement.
{"formula": "CsTlUBr6", "space_group": "P-31c", "property": "electric field gradients and quadrupole couplings", "method": {"name": "r²SCAN+U (U = 1 eV on uranium)", "program": "dft", "known_error": "In our tests on 74 crystals, none a known magnet or with a U, 83 quadrupole couplings lay typically 10% from the measured ones, but small ones can be far off, and in four salts with nearly degenerate d orbitals Fe's Mössbauer splittings were mostly 1.6 to 3 times too large."}, "notes": ["The gradients are for atoms at rest. Vzz is the tensor's principal value of largest size. A coupling is the size of eQVzz/h, for the isotope's tabulated quadrupole moment Q (Stone, IAEA, INDC(NDS)-0833, 2021).", "Spin–orbit coupling is left out, which can move the gradients at and beside Tl and U. In our tests it moved some heavy elements' by next to nothing, and Bi's in Bi₂Se₃ by over half.", "We haven't compared a gradient at Tl with measurement, so the known error doesn't cover it.", "The gradients are those of the magnetic state, whose order, uneven filling of the orbitals or slight distortion can give a site a gradient or an asymmetry that the structure's symmetry forbids. Where it makes a site's atoms differ, the largest is given. An NQR line leaves out the hyperfine field of that order, which would split it.", "The remaining notes are on the crystal's structure and ground state.", "The ground state's moments on uranium are the spins alone, without the orbital moments that spin–orbit coupling brings. The real moments on uranium, and their order, may be quite different, or they may vanish.", "In our tests on UO₂, CeO₂ and CeF₃, the gap in r²SCAN+U was about 1 to 3 eV too narrow (against the measured gaps in Chen and Kaltsoyannis, J. Phys. Chem. C 126, 11426, 2022; Lukens et al., Chemical Science, 2023; and Itoh et al., Journal of Luminescence, 2009).", "With spin–orbit coupling a gap in r²SCAN+U is usually too narrow, so it needn't be nearer the real one than the gap without.", "r²SCAN+U can choose the wrong magnetic order, or give one to a crystal that really has none."], "caution": "The crystal's structure or ground state is in some doubt; see the notes after the results.", "structure": {"cell": {"a": 8.172, "c": 14.383}, "sites": [["Cs", "2b", 0, 0, 0], ["Tl", "2c", "1/3", "2/3", 0.25], ["U", "2d", "2/3", "1/3", 0.25], ["Br", "12i", 0.0477, 0.3973, 0.6364]], "relaxed_in": "r²SCAN+U (U = 1 eV on uranium)", "starting_structure": "a calculated one from the Alexandria database"}, "values": {"sites": {"Cs": {"Vzz_1e21_V_per_m2": 0.98, "asymmetry": 0.0, "isotope": "133Cs", "quadrupole_coupling_size_MHz": 0.082, "highest_NQR_line_MHz": 0.017}, "Tl": {"Vzz_1e21_V_per_m2": 4.14, "asymmetry": 0.0}, "U": {"Vzz_1e21_V_per_m2": null}, "Br": {"Vzz_1e21_V_per_m2": 8.84, "asymmetry": 0.62, "Vzz_axis": "towards a neighbouring U", "isotope": "79Br", "quadrupole_coupling_size_MHz": 66.0, "highest_NQR_line_MHz": 35.1}}}, "ground_state": {"method": "r²SCAN+U", "program": "dft", "energy_above_hull_meV_per_atom": 40, "magnetic_order": "ferromagnetic", "kind_of_order_is_decided_in_this_method": false}, "notes_on_the_results": {"notes": ["In 10²¹ V/m², Vzz comes out as +6.65 (asymmetry 0.00) at U. That isn't given as a value, since the f shell may be partly filled, and this calculation can't be relied on for which of its orbitals are filled.", "By Löwdin's projections, Br's p orbital along the axis of Vzz holds 1.70 electrons, and the two across it 1.82 each on average. These counts move charge from anions to cations, so they compare only between sites with like neighbours, and to about 0.03 electron. In our tests an imbalance of under 0.2 electron followed the gradient poorly.", "The remaining notes are on the crystal's structure and ground state.", "The magnetic order is undecided, since the lowest states are too close to rank with confidence. The spins lie 8.2 Å or more apart and hardly couple, so they would be paramagnetic at all but the lowest temperatures.", "The electrons with a U may settle in several states, and this is the lowest that a search found in this cell."]}, "run_times": {"this_property": ["r²SCAN+U single point with electric field gradients (18 atoms, 75 k-points, spin-polarised): 80 s on 16 vCPUs (Intel Xeon).", "r²SCAN+U single point (18 atoms, 75 k-points, spin-polarised): 30 s on 16 vCPUs (Intel Xeon).", "Together these used 29 vCPU-minutes."]}}